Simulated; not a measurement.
{"formula": "LaMg2Ni2", "space_group": "C2/m", "property": "plasma frequency and Fermi velocity", "method": {"name": "r²SCAN", "program": "The DFT code and BoltzTraP2 26.3.1", "known_error": "In our tests on 28 metals, its plasma frequencies missed the measured ones by 13% in the median and were mostly too high, most of all in the magnets Fe and FeSn, at 1.7 and 2.6 times the measured."}, "notes": ["BoltzTraP2 interpolated the bands from 1507 irreducible k-points. The sums over the Fermi surface are at 300 K, without spin–orbit coupling. The plasma frequency is Drude's, unscreened. All electrons are taken to have one mean free path λ, which isn't calculated. Correlations that make electrons heavier are left out."], "values": {"plasma_frequency_eV": 3.92, "rms_fermi_velocity_1e5_m_per_s": 4.49, "resistivity_times_mean_free_path_1e-16_ohm_m2": 15.2, "lowest_plasma_frequency_eV": 3.37, "highest_plasma_frequency_eV": 4.31, "resistivity_times_mean_free_path_along_best_axis_1e-16_ohm_m2": 13.2, "resistivity_times_mean_free_path_along_worst_axis_1e-16_ohm_m2": 18.6}, "structure": {"cell": {"a": 10.151, "b": 3.932, "c": 5.261, "beta": 103.89}, "sites": [["La", "2a", 0, 0, 0], ["Mg", "4i", 0.3405, 0, 0.4202], ["Ni", "4i", 0.2793, 0, 0.8978]], "relaxed_in": "r²SCAN", "starting_structure": "a calculated one from the Alexandria database"}, "ground_state": {"method": "r²SCAN", "program": "dft", "energy_above_hull_meV_per_atom": 13, "magnetic_order": "none"}, "notes_on_the_results": {"notes": ["The plasma frequency is 4.31 eV along b, 4.02 at 27° from the normal to the ab plane and 3.37 at 3° from [10−1], with a root mean square of 3.92. On their own k-mesh, these sums have 0.59 states per eV and atom at the Fermi level.", "The resistivity times λ is 13.2 × 10⁻¹⁶ Ω m² along b, 14.7 at 25° from the normal to the ab plane and 18.6 along [10−1], with a harmonic mean of 15.2."]}, "run_times": {"this_property": ["r²SCAN single point with band energies (5 atoms, 480 k-points, bands at 216 k-points): 20 s on 4 vCPUs (AMD EPYC).", "r²SCAN single point with band energies, 4 runs (5 atoms, 480 k-points): from 10 s (bands at 320 k-points) to 17 s (bands at 1,507 k-points) on 16 vCPUs (AMD EPYC), summing to 50 s.", "BoltzTraP2, band interpolation and Boltzmann transport, 3 runs (5 atoms, 4 bands): from 4 s (216 irreducible k-points) to 12 s (1,507 irreducible k-points) on 4 vCPUs (Intel Xeon), summing to 21 s.", "Together these used 16 vCPU-minutes."]}}